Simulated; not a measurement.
{"formula": "Dy5Mo2O12", "space_group": "C2", "property": "electric field gradients and quadrupole couplings", "method": {"name": "r²SCAN+U (U = 2.7 eV on Mo)", "program": "our DFT code", "known_error": "In our tests on 74 crystals, none a known magnet or with a U, 83 quadrupole couplings lay typically 10% from the measured ones, but small ones can be far off, and in four salts with nearly degenerate d orbitals Fe's Mössbauer splittings were mostly 1.6 to 3 times too large."}, "notes": ["The gradients are for atoms at rest. Vzz is the tensor's principal value of largest size. A coupling is the size of eQVzz/h, for the isotope's tabulated quadrupole moment Q (Stone, IAEA, INDC(NDS)-0833, 2021). A site's number counts its element's sites in the structure's order.", "The gradients are those of the magnetic state, whose order, uneven filling of the orbitals or slight distortion can give a site a gradient or an asymmetry that the structure's symmetry forbids. Where it makes a site's atoms differ, the largest is given. An NQR line leaves out the hyperfine field of that order, which would split it.", "Any hyperfine field from the 4f moments of Dy is left out.", "The remaining notes are on the crystal's structure and ground state.", "Dy is calculated as trivalent, with its 4f electrons held in the core, so their moment and levels are left out. Its PAW file is pslibrary's, regenerated with an added f projector that was set by agreement with VASP.", "The gap in r²SCAN+U may be too narrow, but a U on Mo or W can also open a gap in a crystal that is really a metal.", "r²SCAN+U can choose the wrong magnetic order, or give one to a crystal that really has none.", "With a U, an order of the d orbitals can distort a crystal far more than it really does."], "caution": "Some of these results are doubtful; see the notes after them.", "values": {"sites": {"Dy1": {"Vzz_1e21_V_per_m2": null}, "Dy2": {"Vzz_1e21_V_per_m2": null}, "Dy3": {"Vzz_1e21_V_per_m2": null}, "Mo1": {"Vzz_1e21_V_per_m2": 14.1, "asymmetry": 0.49, "isotope": "95Mo", "quadrupole_coupling_size_MHz": 7.5, "highest_NQR_line_MHz": 2.16}, "Mo2": {"Vzz_1e21_V_per_m2": -2.0, "asymmetry": 0.66, "isotope": "95Mo", "quadrupole_coupling_size_MHz": 1.06, "highest_NQR_line_MHz": 0.298}, "O1": {"Vzz_1e21_V_per_m2": 2.94, "asymmetry": 0.66, "Vzz_axis": "at 46° to its shortest bond (to Mo)", "isotope": "17O", "quadrupole_coupling_size_MHz": 1.82, "highest_NQR_line_MHz": 0.509}, "O2": {"Vzz_1e21_V_per_m2": 3.64, "asymmetry": 0.74, "Vzz_axis": "at 38° to its shortest bond (to Mo)", "isotope": "17O", "quadrupole_coupling_size_MHz": 2.25, "highest_NQR_line_MHz": 0.622}, "O3": {"Vzz_1e21_V_per_m2": -1.08, "asymmetry": 0.39, "Vzz_axis": "at 27° to its shortest bond (to Dy)", "isotope": "17O", "quadrupole_coupling_size_MHz": 0.666, "highest_NQR_line_MHz": 0.194}, "O4": {"Vzz_1e21_V_per_m2": -1.04, "asymmetry": 0.28, "Vzz_axis": "at 24° to its shortest bond (to Dy)", "isotope": "17O", "quadrupole_coupling_size_MHz": 0.645, "highest_NQR_line_MHz": 0.191}, "O5": {"Vzz_1e21_V_per_m2": -2.56, "asymmetry": 0.22, "Vzz_axis": "at 49° to its shortest bond (to Mo)", "isotope": "17O", "quadrupole_coupling_size_MHz": 1.59, "highest_NQR_line_MHz": 0.471}, "O6": {"Vzz_1e21_V_per_m2": -3.61, "asymmetry": 0.34, "Vzz_axis": "at 88° to its shortest bond (to Mo)", "isotope": "17O", "quadrupole_coupling_size_MHz": 2.23, "highest_NQR_line_MHz": 0.655}}}, "structure": {"cell": {"a": 12.243, "b": 5.747, "c": 7.478, "beta": 107.97}, "sites": [["Dy", "2a", 0, 0, 0], ["Dy", "4c", 0.1866, 0.5044, 0.3231], ["Dy", "4c", 0.1951, 0.5001, 0.861], ["Mo", "2b", 0, 0.2391, 0.5], ["Mo", "2b", 0, 0.7944, 0.5], ["O", "4c", 0.0003, 0.5133, 0.6835], ["O", "4c", 0.0005, 0.0146, 0.2972], ["O", "4c", 0.1534, 0.7503, 0.0728], ["O", "4c", 0.1563, 0.2545, 0.0772], ["O", "4c", 0.1592, 0.7504, 0.582], ["O", "4c", 0.1687, 0.2665, 0.5839]], "relaxed_in": "r²SCAN+U (U = 2.7 eV on Mo)", "starting_structure": "a calculated one from the Materials Project"}, "ground_state": {"method": "r²SCAN+U", "program": "our DFT code", "energy_above_hull_meV_per_atom": 0, "magnetic_order_without_4f_moments": "antiferromagnetic"}, "notes_on_the_results": {"notes": ["In 10²¹ V/m², Vzz comes out as +16.9 (asymmetry 0.31) at Dy1, −6.26 (asymmetry 0.95) at Dy2 and −7.26 (asymmetry 0.70) at Dy3. That isn't given as a value, since the 4f electrons are frozen as a round shell, which leaves out their own gradient.", "By Löwdin's projections, O1's p orbital along the axis of Vzz holds 1.63 electrons, and the two across it 1.68 each on average; O2's p orbital along the axis of Vzz holds 1.58 electrons, and the two across it 1.67 each on average; O6's p orbital along the axis of Vzz holds 1.72 electrons, and the two across it 1.63 each on average. These counts move charge from anions to cations, so they compare only between sites with like neighbours, and to about 0.03 electron. In our tests an imbalance of under 0.2 electron followed the gradient poorly.", "Where the asymmetry is near 1, Vzz's sign and axis say little.", "The remaining notes are on the crystal's structure and ground state.", "The crystal's relaxation began in space group C2/m with 19 atoms in the primitive cell, and didn't keep that symmetry.", "The electrons with a U may settle in several states, and this is the lowest that a search found in this cell.", "A U works against bonds between atoms of Mo or W, and favours moments in their place: in our tests with r²SCAN, it removed the pairs of MoO₂'s measured structure, and took the real La₂Mo₂O₇ from 9 to 67 meV per atom above the hull. Here such atoms have moments and lie near enough to bond, so those moments, the structure and any gap may be false."]}, "run_times": {"this_property": ["Our DFT code, r²SCAN+U single point with electric field gradients (38 atoms, 90 k-points, spin-polarised): 3.5 min on 16 vCPUs (AMD EPYC).", "Our DFT code, r²SCAN+U single point (38 atoms, 90 k-points, spin-polarised): 4.9 min on 16 vCPUs (AMD EPYC).", "Together these used 2.2 vCPU-hours."]}}